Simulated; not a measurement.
{"series": "Wet etching by HF, with 3 further water molecules: Ge(GeH₃)–H, with H or F on the centre", "what_changes": "the number of F groups on the centre", "about": "These values are gathered from the members' own records, and the series may have further members that aren't given here. A pair of members is compared in the methods that have both. The methods disagree on it if two put it in opposite orders, each by more than any stated margin, and it's otherwise too close to tell if one is within that margin. Signs are counted likewise. A percentage is null where the mean size is within the margin. Agreement between methods doesn't show that they're right.", "quantities": [{"quantity": "the free-energy barrier at 25 °C, in kJ/mol, as the largest rise from the separate reactants, their complex or an intermediate", "methods_and_checks": ["Each cluster is a free molecule, whose name gives the bond that breaks after a dash, or as atoms 1 and 2 of its SMILES, and one step's rate isn't a film's etch rate. The functionals' values are def2-TZVPD single points by PySCF 2.15.1, in SMD water unless another continuum is named, on B3LYP-D4's structures, which a learned potential proposed, and with B3LYP-D4's vibrations. Any CCSD(T) is Psi4 1.11's DLPNO, with MP2's correction to the basis limit and ωB97M-V's solvation. The separate reactants are the cluster alone, and the etchant with its waters, each at 1 mol/L but for water, which is pure. Every method's barrier is along the path whose top is the lowest found by ωB97M-V, though it may start from a minimum beside that path, and every method's highest free energy is on that same path, which needn't be the lowest by the other methods. These calculations missed their check against measurements. ωB97M-V's barriers are 13 kJ/mol (17%) off on average for molecules in water, and order 49 of 53 clearly different pairs rightly, but its differences are about as far off as the measured ones are large. Against films' etch rates it's 27 kJ/mol (30%) off for Si, Ge and their compounds, and 44 (54%) too low for metals' oxides. It orders only 24 of 35 clear pairs of films rightly, and wrongly makes nitride faster than silica in dilute HF, and Ge slower than Si in H₂O₂."], "members": [{"member": "GeH₂(GeH₃)–H", "note": "Direct.", "ωB97M-V": 145.2, "PBE0-D3(BJ)": 140.4, "r²SCAN-D4": 128.8, "LC-ωPBE-D3(BJ)": 147.2, "CCSD(T)": 167.3, "ωB97M-V in C-PCM": 154.5}, {"member": "GeH(GeH₃)F–H", "note": "Associative.", "ωB97M-V": 126.5, "PBE0-D3(BJ)": 118.8, "r²SCAN-D4": 105.3, "LC-ωPBE-D3(BJ)": 130.6, "ωB97M-V in C-PCM": 134.7}, {"member": "Ge(GeH₃)F₂–H", "note": "Associative.", "ωB97M-V": 116.8, "PBE0-D3(BJ)": 109.8, "r²SCAN-D4": 90.8, "LC-ωPBE-D3(BJ)": 124.4, "ωB97M-V in C-PCM": 118.8}], "agreement": {"margin": 4.0, "all methods": {"on_each_member's_sign": {"agree": 3, "disagree": 0}, "on_each_pair's_order": {"agree": 3, "disagree": 0}}, "PBE0-D3(BJ) against ωB97M-V": {"on_each_member's_sign": {"agree": 3, "disagree": 0}, "on_each_pair's_order": {"agree": 3, "disagree": 0}, "mean_difference": -6.5, "mean_absolute_difference_as_percent_of_the_mean_size": 5.0, "mean_absolute_difference_in_changes_between_members_as_percent_of_their_mean_size": 10.2}, "r²SCAN-D4 against ωB97M-V": {"on_each_member's_sign": {"agree": 3, "disagree": 0}, "on_each_pair's_order": {"agree": 3, "disagree": 0}, "mean_difference": -21.2, "mean_absolute_difference_as_percent_of_the_mean_size": 16.4, "mean_absolute_difference_in_changes_between_members_as_percent_of_their_mean_size": 33.8}, "LC-ωPBE-D3(BJ) against ωB97M-V": {"on_each_member's_sign": {"agree": 3, "disagree": 0}, "on_each_pair's_order": {"agree": 3, "disagree": 0}, "mean_difference": 4.57, "mean_absolute_difference_as_percent_of_the_mean_size": 3.5, "mean_absolute_difference_in_changes_between_members_as_percent_of_their_mean_size": 19.7}, "ωB97M-V in C-PCM against ωB97M-V": {"on_each_member's_sign": {"agree": 3, "disagree": 0}, "on_each_pair's_order": {"agree": 3, "disagree": 0}, "mean_difference": 6.5, "mean_absolute_difference_as_percent_of_the_mean_size": 5.0, "mean_absolute_difference_in_changes_between_members_as_percent_of_their_mean_size": 25.7}}}, {"quantity": "the path's highest free energy above the separate reactants at 25 °C, in kJ/mol", "methods_and_checks": ["Each cluster is a free molecule, whose name gives the bond that breaks after a dash, or as atoms 1 and 2 of its SMILES, and one step's rate isn't a film's etch rate. The functionals' values are def2-TZVPD single points by PySCF 2.15.1, in SMD water unless another continuum is named, on B3LYP-D4's structures, which a learned potential proposed, and with B3LYP-D4's vibrations. Any CCSD(T) is Psi4 1.11's DLPNO, with MP2's correction to the basis limit and ωB97M-V's solvation. The separate reactants are the cluster alone, and the etchant with its waters, each at 1 mol/L but for water, which is pure. Every method's barrier is along the path whose top is the lowest found by ωB97M-V, though it may start from a minimum beside that path, and every method's highest free energy is on that same path, which needn't be the lowest by the other methods. These calculations missed their check against measurements. ωB97M-V's barriers are 13 kJ/mol (17%) off on average for molecules in water, and order 49 of 53 clearly different pairs rightly, but its differences are about as far off as the measured ones are large. Against films' etch rates it's 27 kJ/mol (30%) off for Si, Ge and their compounds, and 44 (54%) too low for metals' oxides. It orders only 24 of 35 clear pairs of films rightly, and wrongly makes nitride faster than silica in dilute HF, and Ge slower than Si in H₂O₂."], "members": [{"member": "GeH₂(GeH₃)–H", "ωB97M-V": 145.2, "PBE0-D3(BJ)": 140.4, "r²SCAN-D4": 128.8, "LC-ωPBE-D3(BJ)": 147.2, "CCSD(T)": 167.3, "ωB97M-V in C-PCM": 154.5}, {"member": "GeH(GeH₃)F–H", "ωB97M-V": 126.5, "PBE0-D3(BJ)": 118.8, "r²SCAN-D4": 105.3, "LC-ωPBE-D3(BJ)": 130.6, "ωB97M-V in C-PCM": 134.7}, {"member": "Ge(GeH₃)F₂–H", "ωB97M-V": 116.8, "PBE0-D3(BJ)": 109.8, "r²SCAN-D4": 90.8, "LC-ωPBE-D3(BJ)": 124.4, "ωB97M-V in C-PCM": 118.8}], "agreement": {"margin": 4.0, "all methods": {"on_each_member's_sign": {"agree": 3, "disagree": 0}, "on_each_pair's_order": {"agree": 3, "disagree": 0}}, "PBE0-D3(BJ) against ωB97M-V": {"on_each_member's_sign": {"agree": 3, "disagree": 0}, "on_each_pair's_order": {"agree": 3, "disagree": 0}, "mean_difference": -6.5, "mean_absolute_difference_as_percent_of_the_mean_size": 5.0, "mean_absolute_difference_in_changes_between_members_as_percent_of_their_mean_size": 10.2}, "r²SCAN-D4 against ωB97M-V": {"on_each_member's_sign": {"agree": 3, "disagree": 0}, "on_each_pair's_order": {"agree": 3, "disagree": 0}, "mean_difference": -21.2, "mean_absolute_difference_as_percent_of_the_mean_size": 16.4, "mean_absolute_difference_in_changes_between_members_as_percent_of_their_mean_size": 33.8}, "LC-ωPBE-D3(BJ) against ωB97M-V": {"on_each_member's_sign": {"agree": 3, "disagree": 0}, "on_each_pair's_order": {"agree": 3, "disagree": 0}, "mean_difference": 4.57, "mean_absolute_difference_as_percent_of_the_mean_size": 3.5, "mean_absolute_difference_in_changes_between_members_as_percent_of_their_mean_size": 19.7}, "ωB97M-V in C-PCM against ωB97M-V": {"on_each_member's_sign": {"agree": 3, "disagree": 0}, "on_each_pair's_order": {"agree": 3, "disagree": 0}, "mean_difference": 6.5, "mean_absolute_difference_as_percent_of_the_mean_size": 5.0, "mean_absolute_difference_in_changes_between_members_as_percent_of_their_mean_size": 25.7}}}, {"quantity": "the free energy of the whole reaction with the neutral reagent, between separate molecules with no explicit water at 25 °C, in kJ/mol", "methods_and_checks": ["Each cluster is a free molecule, whose name gives the bond that breaks after a dash, or as atoms 1 and 2 of its SMILES, and one step's rate isn't a film's etch rate. The functionals' values are def2-TZVPD single points by PySCF 2.15.1, in SMD water unless another continuum is named, on B3LYP-D4's structures, which a learned potential proposed, and with B3LYP-D4's vibrations. Any CCSD(T) is Psi4 1.11's DLPNO, with MP2's correction to the basis limit and ωB97M-V's solvation. The separate reactants are the cluster alone, and the etchant with its waters, each at 1 mol/L but for water, which is pure.", "Against eight measured equilibria, ωB97M-V's net reactions are 28 kJ/mol (109%) too favourable for the four in which HF replaces a borate's OH, and 6 (47%) off on average for the rest.", "Against the NBS tables (Wagman et al., J. Phys. Chem. Ref. Data 11, Suppl. 2, 1982), ωB97M-V in SMD hydrates a lone HF 14 kJ/mol (43%) too weakly, and a water 4 kJ/mol (16%) too strongly, which by itself makes the side with HF too high."], "members": [{"member": "GeH₂(GeH₃)–H", "ωB97M-V": -30.1, "PBE0-D3(BJ)": -21.7, "r²SCAN-D4": -34.0, "LC-ωPBE-D3(BJ)": -25.3, "CCSD(T)": -22.3, "ωB97M-V in C-PCM": -27.6}, {"member": "GeH(GeH₃)F–H", "ωB97M-V": -44.1, "PBE0-D3(BJ)": -36.1, "r²SCAN-D4": -50.6, "LC-ωPBE-D3(BJ)": -38.7, "CCSD(T)": -37.2, "ωB97M-V in C-PCM": -42.2}, {"member": "Ge(GeH₃)F₂–H", "ωB97M-V": -48.3, "PBE0-D3(BJ)": -40.0, "r²SCAN-D4": -55.5, "LC-ωPBE-D3(BJ)": -41.8, "CCSD(T)": -41.8, "ωB97M-V in C-PCM": -47.1}], "agreement": {"margin": 4.0, "all methods": {"on_each_member's_sign": {"agree": 3, "disagree": 0}, "on_each_pair's_order": {"agree": 2, "disagree": 0, "too_close_to_tell": 1}}, "PBE0-D3(BJ) against ωB97M-V": {"on_each_member's_sign": {"agree": 3, "disagree": 0}, "on_each_pair's_order": {"agree": 2, "disagree": 0, "too_close_to_tell": 1}, "mean_difference": 8.23, "mean_absolute_difference_as_percent_of_the_mean_size": 20.2, "mean_absolute_difference_in_changes_between_members_as_percent_of_their_mean_size": 2.2}, "r²SCAN-D4 against ωB97M-V": {"on_each_member's_sign": {"agree": 3, "disagree": 0}, "on_each_pair's_order": {"agree": 3, "disagree": 0}, "mean_difference": -5.87, "mean_absolute_difference_as_percent_of_the_mean_size": 14.4, "mean_absolute_difference_in_changes_between_members_as_percent_of_their_mean_size": 18.1}, "LC-ωPBE-D3(BJ) against ωB97M-V": {"on_each_member's_sign": {"agree": 3, "disagree": 0}, "on_each_pair's_order": {"agree": 2, "disagree": 0, "too_close_to_tell": 1}, "mean_difference": 5.57, "mean_absolute_difference_as_percent_of_the_mean_size": 13.6, "mean_absolute_difference_in_changes_between_members_as_percent_of_their_mean_size": 9.3}, "CCSD(T) against ωB97M-V": {"on_each_member's_sign": {"agree": 3, "disagree": 0}, "on_each_pair's_order": {"agree": 3, "disagree": 0}, "mean_difference": 7.07, "mean_absolute_difference_as_percent_of_the_mean_size": 17.3, "mean_absolute_difference_in_changes_between_members_as_percent_of_their_mean_size": 7.1}, "ωB97M-V in C-PCM against ωB97M-V": {"on_each_member's_sign": {"agree": 3, "disagree": 0}, "on_each_pair's_order": {"agree": 3, "disagree": 0}, "mean_difference": 1.87, "mean_absolute_difference_as_percent_of_the_mean_size": 4.6, "mean_absolute_difference_in_changes_between_members_as_percent_of_their_mean_size": 7.1}}}]}